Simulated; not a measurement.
{"series": "Wurtzites, in a cell of 48 formula units, as a film at +2% strain", "what_changes": "the host", "about": "These values are gathered from the members' own records, and the series may have further members that aren't given here. A pair of members is compared in the methods that have both. The methods disagree on it if two put it in opposite orders, each by more than any stated margin, and it's otherwise too close to tell if one is within that margin. Signs are counted likewise. A percentage is null where the mean size is within the margin. Agreement between methods doesn't show that they're right.", "quantities": [{"quantity": "the wurtzite phase's gap, in eV", "methods_and_checks": ["DFT, from structures that the learned potential PET-MAD proposed. Each semilocal functional has its own relaxations, and any other method is a single point on those of r²SCAN+rVV10. A film is a bulk cell, strained from its own composition's stress-free wurtzite phase. The gap counts a defect's level. The nearest checks against measurements follow. The HSE06 gap, against AlScN, AlBN, AlYN and ZnMgO films: 12% off on 13 values (mark 10%); the changes are 39% off; 7 of 8 go the right way. This missed our marks."], "members": [{"member": "AlN", "r²SCAN+rVV10": 4.47, "r²SCAN": 4.48, "PBEsol": 3.7, "LDA": 4.0, "HSE06": 5.2, "G₀W₀@r²SCAN": 5.96}, {"member": "GaN", "r²SCAN+rVV10": 2.12, "r²SCAN": 2.11, "PBEsol": 1.66, "LDA": 1.9, "HSE06": 3.0, "G₀W₀@r²SCAN": 3.29}, {"member": "ZnO", "r²SCAN+rVV10": 1.23, "r²SCAN": 1.27, "PBEsol": 0.74, "LDA": 0.83, "HSE06": 2.57, "G₀W₀@r²SCAN": 3.08}], "agreement": {"margin": 0.03, "all methods": {"on_each_member's_sign": {"agree": 3, "disagree": 0}, "on_each_pair's_order": {"agree": 3, "disagree": 0}}, "r²SCAN against r²SCAN+rVV10": {"on_each_member's_sign": {"agree": 3, "disagree": 0}, "on_each_pair's_order": {"agree": 3, "disagree": 0}, "mean_difference": 0.0133, "mean_absolute_difference_as_percent_of_the_mean_size": 0.8, "mean_absolute_difference_in_changes_between_members_as_percent_of_their_mean_size": 1.5}, "PBEsol against r²SCAN+rVV10": {"on_each_member's_sign": {"agree": 3, "disagree": 0}, "on_each_pair's_order": {"agree": 3, "disagree": 0}, "mean_difference": -0.573, "mean_absolute_difference_as_percent_of_the_mean_size": 22.0, "mean_absolute_difference_in_changes_between_members_as_percent_of_their_mean_size": 9.6}, "LDA against r²SCAN+rVV10": {"on_each_member's_sign": {"agree": 3, "disagree": 0}, "on_each_pair's_order": {"agree": 3, "disagree": 0}, "mean_difference": -0.363, "mean_absolute_difference_as_percent_of_the_mean_size": 13.9, "mean_absolute_difference_in_changes_between_members_as_percent_of_their_mean_size": 7.7}, "HSE06 against r²SCAN+rVV10": {"on_each_member's_sign": {"agree": 3, "disagree": 0}, "on_each_pair's_order": {"agree": 3, "disagree": 0}, "mean_difference": 0.983, "mean_absolute_difference_as_percent_of_the_mean_size": 37.7, "mean_absolute_difference_in_changes_between_members_as_percent_of_their_mean_size": 18.8}, "G₀W₀@r²SCAN against r²SCAN+rVV10": {"on_each_member's_sign": {"agree": 3, "disagree": 0}, "on_each_pair's_order": {"agree": 3, "disagree": 0}, "mean_difference": 1.5, "mean_absolute_difference_as_percent_of_the_mean_size": 57.7, "mean_absolute_difference_in_changes_between_members_as_percent_of_their_mean_size": 21.0}}}, {"quantity": "the barrier to uniform reversal by the layered hexagonal structure, in meV per formula unit", "methods_and_checks": ["DFT, from structures that the learned potential PET-MAD proposed. Each semilocal functional has its own relaxations, and any other method is a single point on those of r²SCAN+rVV10. A film is a bulk cell, strained from its own composition's stress-free wurtzite phase. A barrier is its top over the starting state, so it leaves out the larger climb from any lower structure on the way. Barriers have no measured values. The nearest checks against measurements follow, for r²SCAN+rVV10. The steepest slope of a uniform reversal's energy against its polarisation, in stress-free cells, against alloy films' coercive fields: 4.0 times as large on 9 values (mark 50%). This missed our marks. In clamped AlScN it's 6 times. Films switch by nuclei and moving walls. That slope's relative changes, against those of coercive fields: the changes are 39% off; 12 of 14 go the right way. This met our marks."], "members": [{"member": "AlN", "r²SCAN+rVV10": 282.4, "r²SCAN": 290.3, "PBEsol": 250.1, "LDA": 252.0, "HSE06": 280.7, "RPA@r²SCAN": 287.3}, {"member": "GaN", "r²SCAN+rVV10": 486.6, "r²SCAN": 486.4, "PBEsol": 464.2, "LDA": 485.2, "HSE06": 491.6, "RPA@r²SCAN": 494.3}, {"member": "ZnO", "r²SCAN+rVV10": 150.6, "r²SCAN": 154.7, "PBEsol": 155.8, "LDA": 166.5, "HSE06": 190.6, "RPA@r²SCAN": 172.6}], "agreement": {"margin": 2.0, "all methods": {"on_each_member's_sign": {"agree": 3, "disagree": 0}, "on_each_pair's_order": {"agree": 3, "disagree": 0}}, "r²SCAN against r²SCAN+rVV10": {"on_each_member's_sign": {"agree": 3, "disagree": 0}, "on_each_pair's_order": {"agree": 3, "disagree": 0}, "mean_difference": 3.93, "mean_absolute_difference_as_percent_of_the_mean_size": 1.3, "mean_absolute_difference_in_changes_between_members_as_percent_of_their_mean_size": 2.4}, "PBEsol against r²SCAN+rVV10": {"on_each_member's_sign": {"agree": 3, "disagree": 0}, "on_each_pair's_order": {"agree": 3, "disagree": 0}, "mean_difference": -16.5, "mean_absolute_difference_as_percent_of_the_mean_size": 6.5, "mean_absolute_difference_in_changes_between_members_as_percent_of_their_mean_size": 11.2}, "LDA against r²SCAN+rVV10": {"on_each_member's_sign": {"agree": 3, "disagree": 0}, "on_each_pair's_order": {"agree": 3, "disagree": 0}, "mean_difference": -5.3, "mean_absolute_difference_as_percent_of_the_mean_size": 5.2, "mean_absolute_difference_in_changes_between_members_as_percent_of_their_mean_size": 13.8}, "HSE06 against r²SCAN+rVV10": {"on_each_member's_sign": {"agree": 3, "disagree": 0}, "on_each_pair's_order": {"agree": 3, "disagree": 0}, "mean_difference": 14.4, "mean_absolute_difference_as_percent_of_the_mean_size": 5.1, "mean_absolute_difference_in_changes_between_members_as_percent_of_their_mean_size": 12.4}, "RPA@r²SCAN against r²SCAN+rVV10": {"on_each_member's_sign": {"agree": 3, "disagree": 0}, "on_each_pair's_order": {"agree": 3, "disagree": 0}, "mean_difference": 11.5, "mean_absolute_difference_as_percent_of_the_mean_size": 3.8, "mean_absolute_difference_in_changes_between_members_as_percent_of_their_mean_size": 5.1}}}, {"quantity": "the barrier on the lowest free path found, in meV per formula unit", "methods_and_checks": ["DFT, from structures that the learned potential PET-MAD proposed. Each semilocal functional has its own relaxations, and any other method is a single point on those of r²SCAN+rVV10. A film is a bulk cell, strained from its own composition's stress-free wurtzite phase. A barrier is its top over the starting state, so it leaves out the larger climb from any lower structure on the way. On a free path the rows of atoms needn't reverse in step, so its barrier depends on the cell's size. The main method is r²SCAN+rVV10. The other methods have only the saddle that is highest in the main one. Barriers have no measured values. The nearest checks against measurements follow, for r²SCAN+rVV10. The steepest slope of a uniform reversal's energy against its polarisation, in stress-free cells, against alloy films' coercive fields: 4.0 times as large on 9 values (mark 50%). This missed our marks. In clamped AlScN it's 6 times. Films switch by nuclei and moving walls. That slope's relative changes, against those of coercive fields: the changes are 39% off; 12 of 14 go the right way. This met our marks."], "members": [{"member": "AlN", "r²SCAN+rVV10": 86.8, "r²SCAN": 83.9, "PBEsol": 84.0, "LDA": 87.0, "HSE06": 84.4}, {"member": "GaN", "r²SCAN+rVV10": 114.9, "r²SCAN": 109.5, "PBEsol": 107.8, "LDA": 115.0, "HSE06": 108.0}, {"member": "ZnO", "r²SCAN+rVV10": 57.9, "r²SCAN": 53.9, "PBEsol": 52.3, "LDA": 58.6, "HSE06": 53.5}], "agreement": {"margin": 2.0, "all methods": {"on_each_member's_sign": {"agree": 3, "disagree": 0}, "on_each_pair's_order": {"agree": 3, "disagree": 0}}, "r²SCAN against r²SCAN+rVV10": {"on_each_member's_sign": {"agree": 3, "disagree": 0}, "on_each_pair's_order": {"agree": 3, "disagree": 0}, "mean_difference": -4.1, "mean_absolute_difference_as_percent_of_the_mean_size": 4.7, "mean_absolute_difference_in_changes_between_members_as_percent_of_their_mean_size": 4.4}, "PBEsol against r²SCAN+rVV10": {"on_each_member's_sign": {"agree": 3, "disagree": 0}, "on_each_pair's_order": {"agree": 3, "disagree": 0}, "mean_difference": -5.17, "mean_absolute_difference_as_percent_of_the_mean_size": 6.0, "mean_absolute_difference_in_changes_between_members_as_percent_of_their_mean_size": 7.5}, "LDA against r²SCAN+rVV10": {"on_each_member's_sign": {"agree": 3, "disagree": 0}, "on_each_pair's_order": {"agree": 3, "disagree": 0}, "mean_difference": 0.333, "mean_absolute_difference_as_percent_of_the_mean_size": 0.4, "mean_absolute_difference_in_changes_between_members_as_percent_of_their_mean_size": 1.1}, "HSE06 against r²SCAN+rVV10": {"on_each_member's_sign": {"agree": 3, "disagree": 0}, "on_each_pair's_order": {"agree": 3, "disagree": 0}, "mean_difference": -4.57, "mean_absolute_difference_as_percent_of_the_mean_size": 5.3, "mean_absolute_difference_in_changes_between_members_as_percent_of_their_mean_size": 7.9}}}, {"quantity": "the polarisation that reverses by the layered hexagonal structure, in μC/cm²", "methods_and_checks": ["DFT, from structures that the learned potential PET-MAD proposed. Each semilocal functional has its own relaxations, and any other method is a single point on those of r²SCAN+rVV10. A film is a bulk cell, strained from its own composition's stress-free wurtzite phase. The nearest checks against measurements follow, for r²SCAN+rVV10. The polarisation, against the remanent one of AlScN, AlBN, AlYN, AlGdN, GaScN and ZnMgO films: 7% off on 15 values (mark 10%); the changes are 37% off; 6 of 6 go the right way. This met our marks."], "members": [{"member": "AlN", "r²SCAN+rVV10": 125.6, "r²SCAN": 125.4, "PBEsol": 124.0, "LDA": 126.0}, {"member": "GaN", "r²SCAN+rVV10": 126.8, "r²SCAN": 126.2, "PBEsol": 126.3, "LDA": 128.9}, {"member": "ZnO", "r²SCAN+rVV10": 76.7, "r²SCAN": 76.2, "PBEsol": 77.3, "LDA": 79.4}], "agreement": {"margin": 0.3, "all methods": {"on_each_member's_sign": {"agree": 3, "disagree": 0}, "on_each_pair's_order": {"agree": 3, "disagree": 0}}, "r²SCAN against r²SCAN+rVV10": {"on_each_member's_sign": {"agree": 3, "disagree": 0}, "on_each_pair's_order": {"agree": 3, "disagree": 0}, "mean_difference": -0.433, "mean_absolute_difference_as_percent_of_the_mean_size": 0.4, "mean_absolute_difference_in_changes_between_members_as_percent_of_their_mean_size": 0.8}, "PBEsol against r²SCAN+rVV10": {"on_each_member's_sign": {"agree": 3, "disagree": 0}, "on_each_pair's_order": {"agree": 3, "disagree": 0}, "mean_difference": -0.5, "mean_absolute_difference_as_percent_of_the_mean_size": 0.8, "mean_absolute_difference_in_changes_between_members_as_percent_of_their_mean_size": 4.4}, "LDA against r²SCAN+rVV10": {"on_each_member's_sign": {"agree": 3, "disagree": 0}, "on_each_pair's_order": {"agree": 3, "disagree": 0}, "mean_difference": 1.73, "mean_absolute_difference_as_percent_of_the_mean_size": 1.6, "mean_absolute_difference_in_changes_between_members_as_percent_of_their_mean_size": 4.6}}}]}